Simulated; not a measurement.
{"material": "amorphous SiO₂/largely crystalline HfO₂ with an oxide layer of 75% Sr and 25% La", "family": "dipole layers between amorphous silica and largely crystalline hafnia", "design": {"dopant": "La", "codopant": "Sr", "share": 75}, "added_cations_1e14_per_cm2": {"La": 1.81, "Sr": 5.44}, "method": "Learned potentials made this structure. NEP89 quenched the two films, and PET-MAD relaxed them, and then, with every mass set to 25 u, melted the middle of the stack at 5000 K, held it at 3200 K for 4.5 ps, cooled it to 1400 K in 9 ps and then to 100 K, and relaxed it. r²SCAN at 500 eV (PAW, Γ point, dipole correction) then relaxed it for up to 12 steps, towards 0.12 eV/Å. Atoms tagged 0 stayed where the potentials put them, and those tagged 2 moved as one body. The undoped stacks' and crystalline oxides' values were calculated beforehand in the DFT code, with the same PAW files. A threshold shift is the vacuum step of a blank, which is the same stack with a layer of HfO₂, less this stack's.", "check_against_measurements": "This method missed its check: for six elements, differences between mean shifts were 0.32 V off, where 0.25 was allowed and predicting no change gives 0.44. That supports a large change's direction, and not its size. The other quantities are unchecked. Measured with Sr alone, in other stacks: the most negative of five caps of unknown dose (Kirsch et al., Applied Physics Letters, 2008), whose shifts were 0.25 to 0.6 V in size (Sivasubramani et al., VLSI Symposium 2007).", "limits": "There is no silicon channel, gate metal or fixed charge, and the layer was put at the interface by hand. The potentials have no explicit long-range electrostatics. PET-MAD's energies favour large dipoles more than r²SCAN's do, so it probably exaggerates differences between layers. The slab's free faces can set its gap. The melt's height is fixed by an assumed volume for each oxide, which the added thickness mostly repeats.", "note": "This is one small glass. Its step scatters from glass to glass by 0.6 to 1.2 V, depending on the layer, so only the mean of many is a prediction. A state's shares are as the DFT code divides it among the atoms, and another division would give other shares.", "zero_of_the_shifts": "The blank only adds HfO₂ to HfO₂, which should shift nothing, yet its vacuum step lies 0.26 ± 0.05 V from that of the stack with no layer, for an unknown cause. So the zero of these shifts is unsure by about that much, and those from the blank were mostly more negative than the measured ones.", "threshold_shift_of_all_cells_V": {"mean": -1.017, "standard_error": 0.077, "cells": 128, "mean_from_the_stack_with_no_layer": -0.752}, "r2SCAN": {"vacuum_step_hafnia_less_silica_eV": -1.426, "slab_gap_eV": 4.124, "highest_filled_state_shares": {"O": 0.93, "Si": 0.03, "Hf": 0.0, "La": 0.01, "Sr": 0.03}, "lowest_empty_state_shares": {"O": 0.39, "Si": 0.0, "Hf": 0.61, "La": 0.0, "Sr": 0.0}, "threshold_shift_V": 0.692, "largest_force_left_eV_per_angstrom": 0.107, "dopants": {"La": {"effective_coordination_number": 7.13, "oxygen_bond_angstrom": 2.51, "share_of_its_oxygens_on_Si": 0.53, "share_of_its_oxygens_on_Hf": 0.65}, "Sr": {"effective_coordination_number": 5.29, "oxygen_bond_angstrom": 2.551, "share_of_its_oxygens_on_Si": 0.72, "share_of_its_oxygens_on_Hf": 0.44}}, "Si_O_Si_bridges": 40, "oxygens_on_one_Si": 16, "O_O_bonds": 0}, "structure_from_the_learned_potentials": {"cell_angstrom": [10.5, 10.5, 29.0], "elements": "O O Si O O O O O O O Si O O O Si Si O O Si Si O O Si Si O O Si O Si Si O Si Si Si Si Si O Si Si O Si O Si O O O O O Si O O O O O O Si O O O O O O O Si O O Si O O O O O O Hf Hf Hf O O O Hf O O O O O Hf O O O Hf Hf Hf O O O Hf O O O O O Hf O O O O O O O Hf O O O O Hf O Hf O O Hf Hf O O O Hf O O O O O Hf O Hf Hf Hf Hf O Hf O O O Hf O Hf O O O La O O La Sr Sr O Sr Sr Sr O O Sr O", "tags": "10100010110100101111011010000011100011111111101011110000100000100001011122112221211122111112122221211212212122121111121221112222222111121112222111111111111111111", "positions_angstrom": [[7.55, 10.022, 15.134], [10.096, 2.97, 6.023], [10.363, 9.511, 10.71], [10.276, 7.886, 8.147], [8.275, 9.634, 7.503], [0.673, 5.413, 7.265], [8.305, 5.159, 10.195], [6.567, 9.819, 5.358], [1.293, 6.307, 9.698], [8.684, 1.457, 13.535], [7.968, 6.648, 6.372], [10.414, 6.962, 15.279], [10.433, 0.871, 7.568], [6.603, 4.826, 8.364], [5.926, 9.132, 12.791], [10.237, 1.318, 6.013], [5.45, 6.488, 15.546], [10.1, 5.128, 13.394], [9.954, 5.387, 15.048], [2.331, 5.421, 10.595], [8.426, 7.992, 5.516], [3.641, 1.863, 11.053], [5.728, 5.692, 16.88], [3.906, 7.888, 7.922], [3.614, 6.34, 10.912], [9.047, 0.356, 5.389], [1.273, 0.52, 8.399], [5.052, 3.951, 6.543], [8.095, 9.594, 5.89], [8.754, 8.41, 8.455], [6.082, 4.223, 11.104], [4.734, 7.428, 10.572], [3.138, 2.544, 9.733], [2.573, 0.771, 5.859], [4.541, 2.48, 6.994], [5.128, 10.182, 6.024], [0.448, 8.595, 11.872], [9.521, 1.775, 12.178], [7.823, 1.091, 14.934], [6.819, 7.924, 13.448], [6.676, 5.187, 9.985], [4.823, 9.721, 13.867], [0.503, 4.28, 12.366], [2.788, 4.131, 9.775], [1.93, 5.014, 12.164], [2.347, 10.496, 7.295], [6.966, 6.297, 17.791], [4.578, 6.407, 7.774], [9.273, 3.89, 10.003], [8.729, 2.601, 10.954], [6.155, 6.724, 10.264], [0.097, 4.278, 10.8], [7.896, 7.128, 7.941], [5.435, 1.147, 6.705], [3.135, 2.264, 6.198], [9.962, 4.317, 6.986], [8.785, 1.486, 16.21], [4.354, 2.448, 8.6], [2.32, 7.533, 7.684], [6.473, 6.124, 6.015], [8.878, 5.3, 6.262], [1.109, 0.936, 5.178], [4.224, 8.422, 9.4], [0.96, 6.769, 8.159], [9.624, 3.639, 8.432], [4.681, 8.892, 6.909], [5.628, 5.337, 7.166], [1.799, 1.87, 9.086], [3.78, 10.468, 5.1], [8.962, 8.952, 9.981], [0.301, 2.676, 12.75], [0.942, 9.946, 9.566], [5.783, 5.764, 21.89], [7.038, 2.262, 23.471], [0.857, 2.416, 19.661], [5.814, 2.494, 19.752], [8.506, 5.766, 22.076], [5.784, 2.263, 21.889], [5.746, 0.513, 23.846], [3.368, 0.563, 18.4], [5.744, 7.519, 23.846], [1.902, 0.527, 20.001], [0.719, 9.737, 15.062], [0.268, 4.258, 15.884], [0.491, 4.015, 23.838], [9.623, 7.514, 22.364], [7.392, 9.372, 18.427], [9.819, 7.623, 20.228], [7.049, 4.133, 19.481], [4.917, 2.28, 16.125], [0.741, 9.324, 19.778], [7.04, 9.261, 23.471], [1.622, 6.554, 17.808], [3.259, 2.265, 22.086], [5.787, 9.259, 21.888], [9.621, 4.014, 22.363], [0.492, 0.514, 23.838], [2.066, 9.277, 18.094], [8.508, 9.263, 22.078], [4.645, 4.116, 20.316], [9.585, 5.883, 18.309], [4.37, 7.517, 22.376], [4.198, 0.434, 16.504], [8.188, 7.512, 23.894], [2.933, 4.014, 23.898], [4.578, 7.472, 20.236], [5.745, 4.017, 23.846], [1.874, 7.554, 20.121], [8.186, 4.014, 23.89], [1.783, 9.263, 23.471], [9.968, 4.018, 20.276], [0.491, 7.514, 23.838], [9.965, 9.046, 17.967], [4.556, 2.331, 18.209], [5.881, 5.707, 19.804], [7.264, 1.599, 18.68], [3.178, 7.546, 18.614], [0.534, 5.758, 21.882], [7.113, 7.414, 20.092], [1.784, 5.762, 23.47], [7.04, 5.764, 23.471], [4.76, 8.354, 11.873], [4.848, 0.485, 20.113], [9.979, 2.175, 18.252], [9.622, 0.515, 22.365], [3.256, 9.267, 22.085], [2.932, 0.515, 23.9], [3.257, 5.766, 22.084], [0.531, 2.262, 21.884], [8.188, 0.513, 23.893], [4.372, 0.515, 22.377], [9.712, 0.285, 20.079], [8.539, 7.563, 18.661], [5.891, 9.109, 19.789], [8.798, 0.506, 18.204], [4.373, 4.017, 22.374], [1.982, 1.886, 17.85], [1.095, 8.294, 16.351], [2.922, 8.051, 15.749], [0.533, 9.26, 21.883], [8.504, 2.263, 22.077], [1.785, 2.264, 23.47], [2.931, 7.514, 23.899], [0.582, 5.74, 19.709], [6.472, 1.975, 14.862], [1.81, 4.179, 19.389], [8.376, 5.19, 15.345], [5.414, 8.931, 15.85], [4.52, 5.914, 18.046], [3.363, 2.992, 15.353], [8.49, 3.925, 17.52], [9.162, 8.831, 13.675], [2.501, 4.393, 17.096], [6.762, 10.228, 12.022], [6.642, 5.529, 13.612], [0.894, 1.78, 15.598], [2.553, 8.856, 13.293], [4.606, 9.041, 18.26], [5.956, 4.111, 16.656], [5.959, 1.757, 11.069], [9.932, 0.38, 11.53]]}, "structure_after_r2SCAN": {"cell_angstrom": [10.5, 10.5, 29.0], "elements": "O O Si O O O O O O O Si O O O Si Si O O Si Si O O Si Si O O Si O Si Si O Si Si Si Si Si O Si Si O Si O Si O O O O O Si O O O O O O Si O O O O O O O Si O O Si O O O O O O Hf Hf Hf O O O Hf O O O O O Hf O O O Hf Hf Hf O O O Hf O O O O O Hf O O O O O O O Hf O O O O Hf O Hf O O Hf Hf O O O Hf O O O O O Hf O Hf Hf Hf Hf O Hf O O O Hf O Hf O O O La O O La Sr Sr O Sr Sr Sr O O Sr O", "tags": "10100010110100101111011010000011100011111111101011110000100000100001011122112221211122111112122221211212212122121111121221112222222111121112222111111111111111111", "positions_angstrom": [[7.388, 10.505, 15.165], [10.096, 2.97, 6.023], [10.341, 9.581, 10.662], [10.276, 7.886, 8.147], [8.275, 9.634, 7.503], [0.673, 5.413, 7.265], [8.309, 5.269, 10.144], [6.567, 9.819, 5.358], [1.321, 6.336, 9.699], [8.476, 1.55, 13.27], [7.968, 6.648, 6.372], [10.236, 7.411, 14.95], [10.433, 0.871, 7.568], [6.603, 4.826, 8.364], [5.865, 9.342, 12.587], [10.237, 1.318, 6.013], [5.074, 6.937, 15.163], [10.065, 5.416, 13.165], [9.8, 5.829, 14.757], [2.364, 5.414, 10.553], [8.426, 7.992, 5.516], [3.558, 1.882, 11.084], [5.467, 6.187, 16.49], [3.906, 7.888, 7.922], [3.678, 6.292, 10.852], [9.047, 0.356, 5.389], [1.273, 0.52, 8.399], [5.052, 3.951, 6.543], [8.095, 9.594, 5.89], [8.754, 8.41, 8.455], [6.084, 4.363, 11.137], [4.724, 7.451, 10.552], [3.144, 2.541, 9.716], [2.573, 0.771, 5.859], [4.541, 2.48, 6.994], [5.128, 10.182, 6.024], [0.393, 8.727, 11.874], [9.453, 1.904, 12.03], [7.611, 1.518, 14.691], [6.742, 8.316, 13.497], [6.682, 5.256, 9.964], [4.794, 10.194, 13.509], [0.452, 4.425, 12.276], [2.787, 4.129, 9.718], [1.95, 4.998, 12.108], [2.347, 10.496, 7.295], [6.685, 6.903, 17.341], [4.578, 6.407, 7.774], [9.24, 3.979, 9.953], [8.657, 2.712, 10.851], [6.181, 6.809, 10.248], [0.089, 4.331, 10.716], [7.896, 7.128, 7.941], [5.435, 1.147, 6.705], [3.135, 2.264, 6.198], [9.962, 4.317, 6.986], [8.542, 2.15, 15.86], [4.354, 2.448, 8.6], [2.32, 7.533, 7.684], [6.473, 6.124, 6.015], [8.878, 5.3, 6.262], [1.109, 0.936, 5.178], [4.197, 8.443, 9.398], [0.96, 6.769, 8.159], [9.624, 3.639, 8.432], [4.681, 8.892, 6.909], [5.628, 5.337, 7.166], [1.797, 1.865, 9.086], [3.78, 10.468, 5.1], [8.955, 8.982, 9.969], [0.147, 2.841, 12.737], [0.96, 9.928, 9.541], [5.514, 6.327, 21.485], [6.769, 2.825, 23.066], [0.635, 2.976, 19.285], [5.58, 3.057, 19.355], [8.237, 6.33, 21.671], [5.515, 2.826, 21.484], [5.477, 1.077, 23.441], [3.146, 1.109, 18.024], [5.475, 8.082, 23.44], [1.661, 1.086, 19.631], [0.529, 10.235, 14.753], [0.08, 4.745, 15.678], [0.222, 4.578, 23.432], [9.353, 8.078, 21.959], [7.143, 9.932, 18.091], [9.556, 8.187, 19.832], [6.781, 4.71, 19.077], [4.709, 2.77, 15.724], [0.491, 9.888, 19.395], [6.771, 9.824, 23.066], [1.357, 7.067, 17.461], [2.989, 2.828, 21.68], [5.517, 9.823, 21.483], [9.352, 4.578, 21.958], [0.223, 1.077, 23.433], [1.812, 9.85, 17.736], [8.239, 9.827, 21.672], [4.386, 4.662, 19.91], [9.319, 6.452, 17.924], [4.101, 8.081, 21.97], [3.953, 0.947, 16.109], [7.918, 8.076, 23.489], [2.664, 4.578, 23.492], [4.31, 8.023, 19.83], [5.476, 4.58, 23.441], [1.625, 8.125, 19.717], [7.916, 4.578, 23.485], [1.514, 9.827, 23.066], [9.71, 4.564, 19.845], [0.222, 8.078, 23.433], [9.725, 9.569, 17.555], [4.372, 2.862, 17.784], [5.605, 6.264, 19.409], [7.062, 2.169, 18.315], [2.929, 8.101, 18.193], [0.265, 6.322, 21.476], [6.85, 7.947, 19.704], [1.515, 6.326, 23.065], [6.77, 6.328, 23.066], [4.733, 8.329, 11.89], [4.597, 1.048, 19.716], [9.801, 2.646, 17.861], [9.352, 1.079, 21.96], [2.987, 9.83, 21.68], [2.663, 1.078, 23.495], [2.988, 6.329, 21.679], [0.262, 2.826, 21.478], [7.918, 1.076, 23.488], [4.103, 1.079, 21.972], [9.434, 0.815, 19.684], [8.276, 8.113, 18.274], [5.641, 9.652, 19.414], [8.546, 1.03, 17.797], [4.103, 4.58, 21.969], [1.811, 2.48, 17.511], [0.84, 8.79, 16.043], [2.73, 8.571, 15.6], [0.264, 9.823, 21.478], [8.235, 2.827, 21.672], [1.516, 2.827, 23.064], [2.661, 8.078, 23.494], [0.336, 6.308, 19.301], [6.249, 2.361, 14.38], [1.574, 4.749, 19.026], [8.213, 5.639, 14.994], [5.244, 9.367, 15.586], [4.269, 6.414, 17.665], [3.167, 3.482, 14.965], [8.301, 4.437, 17.193], [8.979, 9.262, 13.468], [2.326, 4.921, 16.737], [6.763, 10.274, 11.692], [6.394, 5.915, 13.363], [0.692, 2.256, 15.348], [2.427, 9.491, 13.086], [4.369, 9.596, 17.889], [5.759, 4.614, 16.231], [5.8, 1.988, 11.703], [9.964, 0.524, 11.418]]}, "run_times": ["melt and quench of 2 cells with the learned potential PET-MAD, 64 runs (161 atoms): 2,054 to 5,359 s each on 4 vCPUs (AMD EPYC, Intel Xeon).", "r²SCAN relaxation, 128 runs (161 atoms): 134 to 1,491 s each on 16 vCPUs (AMD EPYC, Intel Xeon).", "HSE06 single point, 4 runs (161 atoms): 350 to 534 s each on 16 vCPUs (AMD EPYC)."]}